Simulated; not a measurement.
{"title": "On fluorinated rutile SnO₂(110), with 9.3 F per nm², one Sn atom takes 3 NMe₂ in exchange for the surface's halide", "sort": "ligand exchange", "process": "A model of a step in thermal atomic layer etching. Materials and reagents are varied systematically, so this pair needn't be a known or workable etch.", "surface": "fluorinated rutile SnO₂(110), with 9.3 F per nm². The reacting atom is one of the top Sn atoms, chosen for its bonds to F. It starts with 5 O and 1 F as neighbours, of which 1 F is terminal.", "notation": "Each energy is that of its equation's right side less the left, so it's negative where energy is released. What isn't in square brackets is a gas. NMe₂ is dimethylamide.", "series": [{"series": "On fluorides and fluorinated surfaces, a metal atom takes 3 NMe₂ in exchange for the surface's halide", "what_changes": "the surface", "here": "fluorinated rutile SnO₂(110), with 9.3 F per nm²"}, {"series": "On fluorinated rutile SnO₂(110), with 9.3 F per nm², one Sn atom takes 3 of an anionic ligand in exchange for the surface's halide", "what_changes": "the ligand", "here": "NMe₂"}, {"series": "On fluorinated rutile SnO₂(110), with 9.3 F per nm², one Sn atom takes one NMe₂ after another", "what_changes": "their number", "here": 3}], "method": {"slab": "The slab was cut from the bulk crystal, with 4 trilayers, of which the lowest 2 are held. Some of the top layer's O were each exchanged for two F, at places that were sought with the learned potential PET-MAD and ranked in r²SCAN+rVV10. Its back has the same ending, which is held too. For this record DFT relaxed all but the 78 held atoms of the slab's 156 (Sn₄₈O₈₄F₂₄), in a periodic cell of 11.71 by 11.71 Å at 70° (1.29 nm²) that is 35 Å high.", "dft": "Plane-wave PAW DFT in our DFT code, with a cutoff of 570 eV (around which the plane waves fade out), the Γ point alone, Gaussian smearing of 0.02 eV and a dipole correction. Each gas is one molecule in a box, at the same cutoff. Structures were converged on r²SCAN+rVV10's own forces, to 0.03 eV/Å unless a doubt says otherwise, by our optimiser, in which a learned potential only chooses the next point. Each energy is then a single point with a search for lower electronic states, magnetic ones included. The values in HSE06-D3(BJ), rev-vdW-DF2, RPBE and ωB97M-V are such single points on r²SCAN+rVV10's structures, and not those methods' own minima or saddles. RPBE has no dispersion term, so can put a state that dispersion binds, as it does a large adsorbed molecule, far too high.", "search": "Each changed surface was searched with the potential PET-MAD-S 1.6, learned from r²SCAN without spin, with D3(BJ) added, in 768 relaxations from random starts, short hot dynamics, ligands placed anew and hops of anions. Only forms in which every ligand is whole and bonded to the reacting atom, and no other metal atom has moved by over 1.6 Å, were counted. Those counts include a deeper search, from new starts and with more moves of anions, for the surface without its Sn atom and 4 F. The vacancy was also searched without the limit on moves, which gained 0.1 eV at most. Molecules' shapes and spins were searched with the learned potential OrbMol-v2. DFT relaxed the lowest one or few of each, and its own lowest is given. A lower form may exist."}, "known_errors": ["This sort missed our check against the temperatures at which chlorosilanes and TiCl₄ begin to etch fluoride powders, which tests only an order. Over 17 cases, the energy of an atom's whole removal from one flat face in r²SCAN+rVV10 put 28 of 38 like pairs (74%) in the measured order, where the mark was 75% and chance gives 50%. Those cases rest on seven slabs, and no other ligand or sort of surface was tested.", "A search with twice the effort and another seed led DFT to a form of one of the changed surfaces over 0.1 eV lower in 11 of 46 repeated cases (by up to 1.33 eV). Those repeats were made without any deeper search. On halides, slabs with 1.5 to 2.1 times the atoms changed 12 cases' energies by 0.076 eV on average (2.1% of their mean size), and by at most 0.22. VASP, on the same structures and where it found the same total moments, changed 26 cases' energies by 0.035 eV on average (1.3% of their mean size), and by at most 0.18. A finer k-mesh changed 24 cases' energies by 0.007 eV on average (0.2% of their mean size), and by at most 0.08.", "With two or more ligands on the atom, one search alone can miss a far lower form. ", "Molecules and crystals passed our check of the changes between like cases, against measured or tabulated enthalpies, which include the vibrations that these energies lack. r²SCAN+rVV10's mean errors, with their shares of the enthalpies' mean size, were 0.17 eV (5%) for 19 sublimations of halides, 0.10 eV (9%) for 13 gaseous dimers and adducts, 0.31 eV (33%) for 9 gas reactions that each exchange two to four F for Cl (half of it from InF₃ alone) and 0.33 eV (35%) for 4 reactions that form gaseous acetylacetonates. In the first two groups its values mostly lie above the enthalpies. On r²SCAN+rVV10's structures the four shares were 4, 8, 50 and 52% in HSE06-D3(BJ); 11, 10, 39 and 46% in rev-vdW-DF2; 43, 42, 41 and 53% in RPBE; 4, 5, 35 and 24% in ωB97M-V.", "Energies are electronic ones, extrapolated to no smearing, with no zero-point, thermal or entropy terms and no spin–orbit coupling. They hold for this slab and coverage, and the slab's size wasn't varied for this case.", "These are differences between minima. No barrier was calculated, nor any decomposition of the ligands, and each gas is the one written molecule, though some would condense or form larger ones."], "doubts": ["Binding on this face changes with the number of layers. On the bare slab, split water is bound about 0.1 eV (6%) more weakly than with five or six."], "values": [{"quantity": "energy for the atom to leave as its plain halide", "definition": "[the starting surface] → [the surface without its Sn atom and 4 F] + SnF₄", "eV": {"r²SCAN+rVV10": 5.96, "HSE06-D3(BJ)": 5.73, "rev-vdW-DF2": 4.69, "RPBE": 2.67, "ωB97M-V": 5.98}, "agreement": "The 4 methods with dispersion agree on the sign, and span 1.29 eV, or 22% of r²SCAN+rVV10's value. RPBE, without dispersion, has the same sign as r²SCAN+rVV10."}, {"quantity": "energy of the whole removal from this site", "definition": "[the starting surface] + 3 HNMe₂ → [the surface without its Sn atom and 4 F] + SnF(NMe₂)₃ + 3 HF", "eV": {"r²SCAN+rVV10": 7.53, "HSE06-D3(BJ)": 7.05, "rev-vdW-DF2": 6.06, "RPBE": 4.58, "ωB97M-V": 7.37}, "agreement": "The 4 methods with dispersion agree on the sign, and span 1.47 eV, or 20% of r²SCAN+rVV10's value. RPBE, without dispersion, has the same sign as r²SCAN+rVV10."}, {"quantity": "energy of the whole removal from this site by that reagent", "definition": "[the starting surface] + 3 Ga(NMe₂)₃ → [the surface without its Sn atom and 4 F] + SnF(NMe₂)₃ + 3 GaF(NMe₂)₂", "eV": {"r²SCAN+rVV10": 5.32, "HSE06-D3(BJ)": 5.0, "rev-vdW-DF2": 3.99, "RPBE": 1.85, "ωB97M-V": 5.28}, "agreement": "The 4 methods with dispersion agree on the sign, and span 1.33 eV, or 25% of r²SCAN+rVV10's value. RPBE, without dispersion, has the same sign as r²SCAN+rVV10."}], "notes": ["In 144 relaxations, from the site as it was prepared, the potential found no minimum for the Sn atom with 2 NMe₂ on it, or for a state on the way to it. Most often a ligand was no longer bonded to the reacting atom. So the values that need it aren't given.", "In 144 relaxations, from the site as it was prepared, the potential found no minimum for the Sn atom with 3 NMe₂ on it, or for a state on the way to it. Most often a ligand was no longer bonded to the reacting atom. So the values that need it aren't given."], "states": {"about": "All of these are r²SCAN+rVV10's, unless a key names another method. An atom's number is its place in the cell, and a bonded neighbour is any atom within about 1.3 times the sum of the covalent radii. A slab's gap and edges are those of the whole thin slab at its k-points, surface states and underside included, so they aren't the material's own. Where a molecule has no bound empty level, its LUMO is a state of its box. The dipole is the whole cell's, and is positive where its positive end is on top. Numbers differ from state to state. Positions are those of the reacting atom, its ligands and their bonded neighbours, or of the atoms around a vacancy, with the vacuum along +z.", "each": [{"state": "the starting surface", "formula": "Sn₄₈O₈₄F₂₄", "bonded_neighbours_Å": {"Sn139": "F151 1.90, O109 2.09, O123 2.09, O131 2.09, O127 2.09, O121 2.09"}, "bonds_that_tie_it_to_the_surface_Å": {"Sn139": [2.09, 2.09, 2.09, 2.09, 2.09]}, "bader_charges_e": {"Sn139": 2.65}, "gap_eV": {"r²SCAN+rVV10": 2.17, "HSE06-D3(BJ)": 3.29}, "band_edges_from_the_vacuum_eV": {"r²SCAN+rVV10": {"highest_filled": -9.93, "lowest_empty": -7.76}, "HSE06-D3(BJ)": {"highest_filled": -10.93, "lowest_empty": -7.64}}, "dipole_e_Å": -0.01, "positions_Å": "O109 7.16 0.92 16.07; O121 9.24 0.74 18.04; O123 6.62 -1.09 18.04; O127 5.08 1.10 18.04; O131 7.70 2.94 18.04; Sn139 7.16 0.92 18.15; F151 7.16 0.92 20.05"}, {"state": "HNMe₂", "formula": "C₂H₇N", "bonded_neighbours_Å": {"H1": "N2 1.01"}, "bader_charges_e": {"H1": 0.34, "N2": -1.03}}, {"state": "HF", "formula": "HF", "bonded_neighbours_Å": {"H1": "F2 0.92"}, "bader_charges_e": {"H1": 0.72, "F2": -0.72}}, {"state": "the surface without its Sn atom and 4 F", "formula": "Sn₄₇O₈₄F₂₀", "other_starts_relaxed_by_dft_lie_higher_by_eV": [0.21, 0.46], "bonded_neighbours_Å": {"O109": "Sn85 1.97, Sn90 1.98", "O121": "Sn135 1.94, Sn143 1.95", "O131": "Sn136 1.94, Sn143 1.95", "O123": "Sn139 1.95, Sn133 1.95", "O127": "Sn139 1.95, Sn134 1.95", "Sn139": "O123 1.95, O127 1.95, O110 2.01, O126 2.16, O129 2.16", "Sn143": "O131 1.95, O121 1.95, O111 2.01, O122 2.11, O132 2.11", "Sn133": "O123 1.95, O128 2.04, O117 2.05, O115 2.06, F144 2.09, F149 2.15"}, "gap_eV": {"r²SCAN+rVV10": 1.68, "HSE06-D3(BJ)": 2.74}, "dipole_e_Å": 1.01, "positions_Å": "O109 7.17 0.92 16.01; O121 9.44 0.78 18.42; O123 6.51 -1.29 18.44; O127 4.86 1.07 18.44; O131 7.81 3.11 18.42; Sn133 7.75 -2.73 18.02; Sn139 4.66 -0.83 18.03; Sn143 9.67 2.67 18.02"}, {"state": "SnF(NMe₂)₃", "formula": "SnC₆H₁₈N₃F", "bonded_neighbours_Å": {"Sn1": "F2 1.95, N21 2.01, N3 2.01, N12 2.01"}, "bader_charges_e": {"Sn1": 2.25, "F2": -0.75, "N3": -1.23, "N12": -1.24, "N21": -1.24}, "homo_lumo_gap_eV": {"r²SCAN+rVV10": 3.89, "HSE06-D3(BJ)": 4.92}, "positions_Å": "Sn1 10.08 9.30 10.03; F2 9.74 11.04 10.85; N3 8.45 8.15 10.31; C4 7.15 8.79 10.17; C5 8.47 7.15 11.36; H6 7.17 9.53 9.36; H7 6.82 9.30 11.08; H8 6.40 8.03 9.91; H9 9.47 6.72 11.45; H10 8.17 7.55 12.34; H11 7.78 6.34 11.11; N12 10.43 9.58 8.08; C13 9.37 9.30 7.13; C14 11.23 10.74 7.70; H15 8.78 8.45 7.46; H16 9.80 9.05 6.15; H17 8.69 10.16 6.97; H18 12.02 10.92 8.43; H19 11.70 10.56 6.73; H20 10.63 11.66 7.61; N21 11.68 8.49 10.94; C22 11.80 8.67 12.37; C23 12.96 8.53 10.26; H24 12.27 9.63 12.65; H25 12.42 7.87 12.80; H26 10.82 8.63 12.85; H27 13.52 9.46 10.45; H28 12.83 8.42 9.18; H29 13.59 7.70 10.60"}, {"state": "SnF₄", "formula": "SnF₄", "bonded_neighbours_Å": {"Sn1": "F5 1.88, F4 1.88, F2 1.88, F3 1.88"}, "bader_charges_e": {"Sn1": 2.72, "F5": -0.68}}, {"state": "Ga(NMe₂)₃", "formula": "GaC₆H₁₈N₃", "bonded_neighbours_Å": {"Ga1": "N11 1.81, N20 1.81, N2 1.81"}, "bader_charges_e": {"Ga1": 1.65, "N20": -1.27}}, {"state": "GaF(NMe₂)₂", "formula": "GaC₄H₁₂N₂F", "bonded_neighbours_Å": {"Ga1": "F2 1.76, N3 1.79, N12 1.79"}, "bader_charges_e": {"Ga1": 1.75, "F2": -0.75, "N12": -1.28}}]}, "run_times": ["r²SCAN+rVV10 relaxation in our DFT code, with the learned potential PET-MAD choosing the steps, 6 runs (151 to 156 atoms): 72 to 251 s each on 16 vCPUs (AMD EPYC, Intel Xeon).", "r²SCAN+rVV10 single point in our DFT code, with a search for lower electronic states, 6 runs (151 to 156 atoms): 98 to 173 s each on 16 vCPUs (AMD EPYC).", "search for low forms with the learned potential PET-MAD and D3(BJ), 6 runs (151 to 164 atoms): 1,041 to 5,797 s each on 16 vCPUs (AMD EPYC, Intel Xeon).", "search for low forms with the learned potential PET-MAD and D3(BJ) (156 atoms): 2,001 s on 32 vCPUs (Intel Xeon).", "rev-vdW-DF2 single point in our DFT code, with a search for lower electronic states, 3 runs (151 to 156 atoms): 67 to 197 s each on 16 vCPUs (AMD EPYC, Intel Xeon).", "RPBE single point in our DFT code, with a search for lower electronic states, 3 runs (151 to 156 atoms): 55 to 121 s each on 16 vCPUs (AMD EPYC, Intel Xeon).", "HSE06-D3(BJ) single point in our DFT code, with a search for lower electronic states (156 atoms): 15 s on one H200.", "ωB97M-V single point in our DFT code, with a search for lower electronic states (156 atoms): 35 s on one H200.", "search for a molecule's low forms with the learned potential OrbMol-v2, 6 runs (2 to 29 atoms): 13 to 217 s each on 8 vCPUs (AMD EPYC, Intel Xeon).", "r²SCAN+rVV10 relaxation of a molecule in our DFT code, with the learned potential OrbMol-v2 choosing the steps, 6 runs (2 to 29 atoms): 12 to 41 s each on 16 vCPUs (AMD EPYC).", "r²SCAN+rVV10 single point of a molecule in our DFT code, with a search for lower electronic states, 3 runs (2 to 10 atoms): 32 to 39 s each on 8 vCPUs (AMD EPYC).", "rev-vdW-DF2 single point of a molecule in our DFT code, with a search for lower electronic states, 3 runs (2 to 10 atoms): 18 to 26 s each on 8 vCPUs (AMD EPYC).", "RPBE single point of a molecule in our DFT code, with a search for lower electronic states, 3 runs (2 to 10 atoms): 9 to 13 s each on 8 vCPUs (AMD EPYC).", "HSE06-D3(BJ) single point of a molecule in our DFT code, with a search for lower electronic states, 2 runs (2 to 10 atoms): 19 to 29 s each on 8 vCPUs (AMD EPYC).", "ωB97M-V single point of a molecule in our DFT code, with a search for lower electronic states, 2 runs (2 to 10 atoms): 66 to 83 s each on 8 vCPUs (AMD EPYC).", "HSE06-D3(BJ) single point in our DFT code, with a search for lower electronic states, 2 runs (151 atoms): 732 to 964 s each on 16 vCPUs (AMD EPYC, Intel Xeon).", "ωB97M-V single point in our DFT code, with a search for lower electronic states, 2 runs (151 atoms): 1,204 to 1,850 s each on 16 vCPUs (AMD EPYC, Intel Xeon).", "r²SCAN+rVV10 single point of a molecule in our DFT code, with a search for lower electronic states, 3 runs (20 to 29 atoms): 36 to 80 s each on 16 vCPUs (AMD EPYC, Intel Xeon).", "rev-vdW-DF2 single point of a molecule in our DFT code, with a search for lower electronic states, 3 runs (20 to 29 atoms): 24 to 31 s each on 16 vCPUs (AMD EPYC).", "RPBE single point of a molecule in our DFT code, with a search for lower electronic states, 3 runs (20 to 29 atoms): 15 to 22 s each on 16 vCPUs (AMD EPYC).", "HSE06-D3(BJ) single point of a molecule in our DFT code, with a search for lower electronic states (29 atoms): 256 s on 16 vCPUs (Intel Xeon).", "ωB97M-V single point of a molecule in our DFT code, with a search for lower electronic states (29 atoms): 334 s on 16 vCPUs (Intel Xeon).", "HSE06-D3(BJ) single point of a molecule in our DFT code, with a search for lower electronic states, 3 runs (5 to 28 atoms): 10 to 15 s each on one H200.", "ωB97M-V single point of a molecule in our DFT code, with a search for lower electronic states, 3 runs (5 to 28 atoms): 13 to 29 s each on one H200."]}